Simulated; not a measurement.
{"formula": "YSc2N3", "space_group": "P-3m1", "property": "point defect", "of": {"defect": "C on N's site", "site": ["N", "1b", 0, 0, 0.5]}, "method": {"name": "HSE06 supercell at one k-point, with the atoms held where r²SCAN left them after a search in PBEsol, and corrected for its size", "program": "VASP 6.6.1, with our DFT code for the band gap and the permittivities, and pydefect 0.10.1 for the correction"}, "notes": ["Each charge's spin was chosen at a k-point that splits degenerate levels, and in PBEsol unless another came close there, so a higher one may be the true one. Only the nearest neighbours are listed, so longer bonds may be left out."], "caution": "Some of these results are doubtful; see the notes after them.", "structure": {"cell": {"a": 3.278, "c": 8.029}, "sites": [["Y", "1a", 0, 0, 0], ["Sc", "2d", "1/3", "2/3", 0.3404], ["N", "1b", 0, 0, 0.5], ["N", "2d", "1/3", "2/3", 0.8198]], "relaxed_in": "r²SCAN", "starting_structure": "a calculated one from the Open Quantum Materials Database"}, "values": {"host_band_gap_eV": 0.91}, "ground_state": {"method": "r²SCAN", "program": "our DFT code", "energy_above_hull_meV_per_atom": 54, "magnetic_order": "none"}, "notes_on_the_results": {"notes": ["Charges from +1 to −1 were calculated, in a supercell of 54 atoms whose images lie 9.8 Å apart. There, at one mean-value k-point, away from Γ, VASP relaxed ten defect structures with PBEsol, and then, with r²SCAN, the best at each charge that the defect held. A relaxation stops, often at its first step in the second functional, once it is predicted to gain under 4 meV more in the first or 8 meV in the second, and that gain is counted. One that runs out of steps may have up to 50 meV left. The size correction (after Kumagai and Oba) uses a static permittivity of 59. Of two sites it is on the one that is lowest at a charge of −1, by 0.17 eV in PBEsol. Its other charges were started only there, and on another site its levels may differ.", "VASP then ran HSE06 on three of the defect's structures and on the perfect cell, with the atoms held. Those are the states that were stable in r²SCAN or might become so, and the hybrid hasn't tested any other charge. The valence-band top is the perfect cell's highest level, moved by r²SCAN's step from its k-point to the true top, and the gap of 0.9 eV is HSE06's by our DFT code.", "As the Fermi level rises through the gap, the defect's charge goes from +1 to 0, then −1. (+1/0) lies 0.06 eV above the valence-band top and 0.86 eV below the conduction-band bottom. (0/−1) lies 0.45 eV above the valence-band top and 0.46 eV below the conduction-band bottom.", "Counting from the valence-band top, the study from r²SCAN's energies, in the same gap, has (0/−1) at 0.47 eV.", "At a charge of −1, it has 6 Sc at 2.29 Å, where N had 6 Sc at 2.29 Å. At a charge of 0, with one unpaired electron and 48% of the atoms' spin on one C, it has 6 Sc at 2.33 Å, where N had 6 Sc at 2.29 Å. At a charge of +1, with two unpaired electrons and 46% of the atoms' spin on one C, it has 6 Sc at 2.36 Å, where N had 6 Sc at 2.29 Å.", "The level (+1/0) lies so near the valence-band top that the charge +1 may not be stable.", "The remaining notes are on the crystal's structure and ground state.", "In r²SCAN, a gap as narrow as this crystal's is often half the real one, or less."], "on_the_method": {"known_error": "Only two deep acceptors' levels were checked, which were 0.06 and 0.13 eV deeper than measured."}}, "run_times": {"this_property": ["Our DFT code, r²SCAN single point (6 atoms, 144 k-points): 7 s on 4 vCPUs (Intel Xeon Platinum 8488C).", "Our DFT code, HSE06 single point with band energies (6 atoms, 243 k-points, bands at 1 k-point): 19 s on 16 vCPUs (AMD EPYC).", "Our DFT code, r²SCAN single point with band energies (6 atoms, 243 k-points, bands at 4 k-points): 4 s on 4 vCPUs (Intel Xeon 6975P-C).", "Our DFT code, r²SCAN DFPT Γ-point phonons, permittivity and Born charges with their ground state (6 atoms, 400 k-points, 1,176-point k-mesh for the density and further k-points of its own for the field's response): 26 s on 16 vCPUs (AMD EPYC).", "pydefect, finite-size charge corrections, 13 runs: 2 to 4 s each on 4 vCPUs, summing to 35 s.", "Its runs, timed or not, include those on the perfect crystal, and the semilocal search for the defect's structures."]}}